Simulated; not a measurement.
{"formula": "Rh2TaGe", "space_group": "Cmcm", "property": "relaxed structure and formation energy", "method": {"name": "r²SCAN", "program": "dft", "known_error": "On alloys and other crystals with few anions or none in our tests, it missed measured formation enthalpies by 0.05 eV per atom and volumes by 1.5% on average. Its competing phases and elements may have used any of our builds. Put on one zero, their energies agreed within 0.13 meV per atom in nine of ten, but about one magnetic run in fifty ended in another state."}, "notes": ["A learned potential took the relaxation's first steps, and DFT finished it. No distortion of lower symmetry was looked for, except any that an order of spins or orbitals brings, so the crystal may be unstable against one.", "The values with spin–orbit coupling rest on a further run, with no atom moved. All the others leave it out.", "The hull is built from a list of measured and predicted phases of these elements, in the same method. Most of those were relaxed by a learned potential and then loosely by DFT, which in a few left the potential's cell as it was.", "In our tests the cohesive energies of 22 transition metals missed by 0.4 eV per atom on average, and a compound carries its elements' errors in proportion.", "The states at the Fermi level are averaged over about 0.1 eV.", "The formation energy is relative to fcc Rh, bcc Ta and diamond Ge.", "Our list of phases has no other structure of this formula, so none was compared."], "structure": {"cell": {"a": 3.402, "b": 10.249, "c": 6.97}, "sites": [["Rh", "8f", 0, 0.1268, 0.0501], ["Ta", "4c", 0, 0.4673, 0.25], ["Ge", "4c", 0, 0.7453, 0.25]], "relaxed_in": "r²SCAN", "before_relaxation": {"source": "a calculated one from the Alexandria database", "space_group": "Cmcm", "cell": {"a": 3.413, "b": 10.364, "c": 7.033}, "sites": [["Rh", "8f", 0, 0.1263, 0.049], ["Ta", "4c", 0, 0.4665, 0.25], ["Ge", "4c", 0, 0.7445, 0.25]]}}, "values": {"formation_energy_eV_per_atom": -0.548, "energy_above_hull_meV_per_atom": 69, "cohesive_energy_eV_per_atom": 6.23, "band_gap_eV": 0.0, "states_at_fermi_level_per_eV_per_atom": 0.33, "unenhanced_sommerfeld_coefficient_mJ_per_K2_per_mol_of_atoms": 0.77, "density_g_per_cm3": 12.55, "volume_Å3_per_atom": 15.19, "magnetic_order": "none", "formation_energy_with_spin_orbit_eV_per_atom": -0.548, "band_gap_with_spin_orbit_eV": 0.0, "states_at_fermi_level_with_spin_orbit_per_eV_per_atom": 0.33, "dimensions_of_bonding": 3, "is_polar": false, "nearest_neighbours_Å": {"Rh–Ge": 2.47, "Rh–Ta": 2.74}, "neighbours": {"Rh": "3 Ge (1 at 2.47 and 2 at 2.51 Å), 4 Rh (1 at 2.69, 1 at 2.79 and 2 at 3.12 Å) and 4 Ta (2 at 2.74 and 2 at 2.86 Å)", "Ta": "8 Rh (4 at 2.74 and 4 at 2.86 Å), 3 Ge (2 at 2.84 and 1 at 2.85 Å) and 4 Ta (2 at 3.40 and 2 at 3.55 Å)", "Ge": "6 Rh (2 at 2.47 and 4 at 2.51 Å) and 3 Ta (2 at 2.84 and 1 at 2.85 Å)"}, "shortest_distances_of_other_pairs_Å": {"Ge–Ge": 3.4}, "lowest_mixture_of_other_formulas": [{"formula": "TaRhGe", "space_group": "F-43m", "share_of_atoms": 0.5, "formation_energy_eV_per_atom": -0.616, "structure_is_by_analogy": true}, {"formula": "TaRh3", "space_group": "Pm-3m", "share_of_atoms": 0.333, "formation_energy_eV_per_atom": -0.649, "structure_is_from": "the Materials Project"}, {"formula": "RhGe", "space_group": "Pnma", "share_of_atoms": 0.167, "formation_energy_eV_per_atom": -0.558, "structure_is_from": "the Materials Project"}], "energy_above_that_mixture_meV_per_atom": 69}, "notes_on_the_results": {"notes": ["No lower state came from starting with parallel or opposed spins."]}, "run_times": {"relaxation_and_ground_state": ["The learned potential PET-MAD, first guess at the structure, which DFT may not use (8 atoms): 13 s on 4 vCPUs (AMD EPYC).", "r²SCAN single point, 7 runs (8 atoms): from 14 s (300 k-points, light settings) to 40 s (300 k-points, spin-polarised, light settings) on 4 vCPUs (Intel Xeon), summing to 2.8 min.", "r²SCAN single point, 4 runs (16 atoms, 150 k-points, spin-polarised, light settings): 7 to 15 s each on 16 vCPUs, summing to 43 s.", "r²SCAN relaxation, 2 runs (8 atoms): 11 s (750 k-points, 6 steps) and 17 s (324 k-points, 8 steps) on 16 vCPUs.", "r²SCAN single point with band energies (8 atoms, 400 k-points, bands at 318 k-points): 8 s on 16 vCPUs (AMD EPYC).", "r²SCAN single point with density of states (8 atoms, 144 k-points, 1,152-point k-mesh for the density of states): 25 s on 4 vCPUs (Intel Xeon).", "r²SCAN+SOC single point with density of states (8 atoms, 144 k-points, 1,152-point k-mesh for the density of states): 26 s on 16 vCPUs (Intel Xeon).", "Together these used 42 vCPU-minutes."]}}